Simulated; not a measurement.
{"formula": "Ag2MgGeTe4", "space_group": "I-42m", "property": "lattice thermal conductivity", "of": {"temperature_K": 600}, "method": {"name": "the phonons' Boltzmann equation with three-phonon, four-phonon and isotope scattering, and wave-like tunnelling between branches, on forces from r²SCAN+rVV10", "program": "The DFT code, phono3py 4.13 and FourPhonon 1.3, with our own scripts for the force constants", "known_error": "In our tests near 300 K, some in PBEsol, crystals that were too anharmonic for this method or had imaginary modes came out at 0.3 to 4 times the measured value."}, "notes": ["The crystal is taken as perfectly ordered, and any mixing of its elements on one kind of site, as in a solid solution, would usually lower the conductivity, and greatly if their masses differ widely.", "Wavevectors q are in the reciprocal axes of the conventional cell.", "The values leave out spin–orbit coupling.", "The remaining notes are on the crystal's structure and ground state.", "The ground state's two gaps alone don't show whether spin–orbit coupling has inverted the bands.", "r²SCAN+rVV10 puts Cu's and Ag's filled d levels too high, so such a compound's gap is typically 0.6 to 1.1 eV too narrow, and can close.", "With spin–orbit coupling a gap in r²SCAN+rVV10 is usually too narrow, unless the bands are inverted, so it needn't be nearer the real one than the gap without."], "caution": "Some of these results are doubtful; see the notes after them.", "structure": {"cell": {"a": 6.314, "c": 12.623}, "sites": [["Ag", "4d", 0, 0.5, 0.25], ["Mg", "2a", 0, 0, 0], ["Ge", "2b", 0, 0, 0.5], ["Te", "8i", 0.2353, 0.2353, 0.3769]], "relaxed_in": "r²SCAN+rVV10", "starting_structure": "a calculated one, made by putting other elements into a structure from the Materials Project or the Crystallography Open Database and relaxing it with the learned potential PET-OMat"}, "values": {"conductivity_W_per_m_K": null}, "ground_state": {"method": "r²SCAN+rVV10", "program": "dft", "energy_above_hull_meV_per_atom": 37, "magnetic_order": "none"}, "notes_on_the_results": {"notes": ["The conductivity isn't settled, since in displacements as large as thermal motion's at 600 K the cubic forces are 33.0% of the harmonic ones, and we trust force constants of the lattice at rest only up to 30%. The fitted force constants give no imaginary phonon.", "Its phonons' widths are on average 12.1% of their frequencies, where we trust this perturbation theory only up to 8%. Without four-phonon scattering, whose calculated rates are unsure once they are so high, the mean width would be 7.1%. The solution itself came to 0.45 W/(m K), as a mean over directions. That and the figures below may be far off, and count as no values. In our tests, crystals that were too anharmonic mostly came out at 0.4 to 0.9 times their measured conductivities, but CuI at 4 times. The force constants were fitted to the forces in 140 randomly displaced supercells, with Born charges found by perturbation theory with r²SCAN.", "By direction, the solution came to 0.50 W/(m K) in the plane of a and b, and 0.37 along c.", "The heat capacity is 1.30 MJ/(m³ K). In displacements as large as classical thermal motion's, the cubic forces are 33% of the harmonic ones. The strongest bonds set that figure, which says little of a loosely held atom. Over all the modes, most of which carry little heat, the phonons' widths are on average 12.1% of their frequencies, and would be 7.1% without four-phonon scattering. Four-phonon collisions make 41% of the scattering of those that carry the heat.", "Half of the heat is carried by phonons below 28 cm⁻¹, and nine tenths below 83, in a spectrum that reaches 259 and whose widest gap runs from 157 to 209. Half is carried by free paths of over 3.5 nm, in modes that hold 1.5% of the heat capacity. Half is carried by phonons that are faster than 1.4 km/s, and half by those that live longer than 3.0 ps. These medians follow whichever modes still carry the heat, so more scattering can raise them.", "By frequency, in steps of 20 cm⁻¹ from zero, the shares of the heat are 38, 23, 16, 11, 6 and 2%, with 3% above 120. By branch, counted from the lowest at each wavevector, the first 6 carry 17, 23, 14, 3, 6 and 7%, and the other 18 together 29%.", "These are the 8 modes with the largest shares of the heat on this mesh of 1,210 wavevectors, each with its number of equivalent wavevectors, its frequency, speed and lifetime, and their joint share: branch 2 at q = (1/11, 0, 0), ×4, 8 cm⁻¹, 1.8 km/s, 39 ps, 3.7%; branch 3 at q = (1/11, 0, 0), ×4, 15 cm⁻¹, 3.0 km/s, 13 ps, 3.7%; branch 3 at q = (0, 0, 1/5), ×2, 17 cm⁻¹, 3.2 km/s, 20 ps, 3.6%; branch 1 at q = (1/11, 0, 0), ×4, 8 cm⁻¹, 1.6 km/s, 40 ps, 3.1%; branch 1 at q = (1/11, 0, 1/5), ×8, 9 cm⁻¹, 1.1 km/s, 39 ps, 2.9%; branch 2 at q = (1/11, 0, 1/5), ×8, 13 cm⁻¹, 1.6 km/s, 15 ps, 2.1%; branch 2 at q = (1/11, 1/11, 0), ×4, 13 cm⁻¹, 1.9 km/s, 21 ps, 2.0%; branch 2 at q = (1/11, 1/11, 1/5), ×8, 12 cm⁻¹, 1.3 km/s, 22 ps, 1.8%. The modes nearest Γ also stand for the longer waves that the mesh misses, so their shares, and those of the lowest frequencies, depend on the mesh. The four-phonon rates are sampled at random, so the lifetime and share of a mode that is scattered mostly that way can be far off.", "It would be 55% higher without four-phonon scattering, the same with one isotope of each element, and the same by relaxation times, which treat every collision as resisting the flow. Tunnelling between modes gives 32% of it, or 0.15 W/(m K), which is left out of the shares of the heat above. Our own correction for the longest sound waves, which phono3py's mesh samples poorly, gives 8% of the conductivity. In grains of 100 nm, whose walls scatter every phonon, it is 0.41 W/(m K), or 91% as much. Of the heat in those grains, tunnelling aside, half is carried below 35 cm⁻¹ and nine tenths below 87, and the lowest three branches carry 49%. With the bulk crystal's tunnelling, the conductivity within such a grain is 0.46 W/(m K) along a, 0.46 along b and 0.32 along c. Tunnelling isn't calculated again for the mean values without four-phonon scattering, with one isotope of each element and in grains, but is held at 0.15 W/(m K).", "By the fitted force constants, the lowest optical mode at Γ is 28 cm⁻¹, moving the atoms mostly perpendicular to c, with 58% of its kinetic energy on Te and 30% on Ag; and the lowest mode of the waves that double the cell, at the zone-boundary point q = (0, 0, 1), is 18 cm⁻¹, with 62% of its kinetic energy on Ag and 38% on Te. Under 40 cm⁻¹ the fit can be off by tens of cm⁻¹, and can hide a weak instability.", "At 600 K its phonons are strongly damped. Heat then also shifts their frequencies, which is left out, and can change the value by a third or more.", "A separate calculation of its harmonic spectrum, by frozen waves, found no imaginary mode at its own wavevectors."]}, "run_times": {"this_property": ["Drawing of randomly displaced supercells: 1 s on 4 vCPUs (AMD EPYC).", "r²SCAN+rVV10 single point, 144 runs: from 18 s (24 atoms, 32 k-points) to 3.3 min (40 atoms, 32 k-points) on 16 vCPUs, summing to 78 min.", "r²SCAN DFPT permittivity and Born charges with their ground state (8 atoms, 147 k-points, further k-points of its own for the field's response): 37 s on 16 vCPUs (AMD EPYC).", "phono3py and FourPhonon, phonon Boltzmann transport with three-phonon scattering and randomly sampled four-phonon processes, after a fit of force constants to given forces (8 atoms, 1,210 three-phonon q-points): 3.4 min on 16 vCPUs (Intel Xeon).", "Together these used 22 vCPU-hours."]}}